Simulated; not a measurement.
{"series": "the reactions of one O vacancy (at O71, a vacancy of O) in a stack of amorphous Al₂O₃ on ZnO(11-20), by the reagent", "what_changes": "the reagent", "about": "These values are gathered from the members' own records, and the series may have further members that aren't given here. A pair of members is compared in the methods that have both. The methods disagree on it if two put it in opposite orders, each by more than any stated margin, and it's otherwise too close to tell if one is within that margin. Signs are counted likewise. A percentage is null where the mean size is within the margin. Agreement between methods doesn't show that they're right.", "quantities": [{"quantity": "the barrier from the start, in eV", "methods_and_checks": [{"for": ["H that leaves", "a proton that strips its H"], "about": "Plane-wave PAW DFT, with waves that fade out about a cutoff of 510 eV and end at 561, the one k-point (¼, ¼, ¼) and 0.01 eV of Gaussian smearing. A learned potential proposed each route, and r²SCAN and HSE06 each relaxed its ends and its elastic band, unless a member's note says otherwise. The other hybrids are single points on HSE06's path, and the other functionals on r²SCAN's. Each member has its own lowest route, so the partner atoms can differ, as well as what the series changes. A route has a start and an end. Each is this route's own local minimum, with the reactants or the products side by side, and their lowest form can lie well under it. Against 10 measured activation energies of H₂'s reaction with dangling bonds and of the H's loss, with zero-point terms, HSE06 was 0.35 eV off on average (16% of their size). That missed our marks, but beat predicting no change between like cases. The others' mean misses were: HISS 0.36 eV (17%), r²SCAN 0.39 eV (18%). At the Si and Ge of a channel, its barriers counted from H₂ in the gas were on average 0.33 eV too low (21%), and its energies to free an H atom 0.48 eV too high (18%). Some of the measured barriers count from H₂ dissolved in the oxide, which could move that first error by 0.1 eV (6%) either way. Those are all in Si, SiGe, SiC or SiO₂, and no other material's, passivant's or step's energy was checked. On amorphous Al₂O₃ on ZnO(11-20): The disorder of so small a cell leaves a built-in field of about 0.7 V/nm in the film, in HSE06, which shifts its levels with depth."}, {"for": ["H₂"], "about": "Plane-wave PAW DFT, with waves that fade out about a cutoff of 510 eV and end at 561, the one k-point (¼, ¼, ¼) and 0.01 eV of Gaussian smearing. A learned potential proposed each route, and r²SCAN and HSE06 each relaxed its ends and its elastic band, unless a member's note says otherwise. The other hybrids are single points on HSE06's path, and the other functionals on r²SCAN's. Each member has its own lowest route, so the partner atoms can differ, as well as what the series changes. A route has a start and an end. Each is this route's own local minimum, with the reactants or the products side by side, and their lowest form can lie well under it. A site alone was relaxed once from the clean stack's structure, with no search for lower forms. Against 10 measured activation energies of H₂'s reaction with dangling bonds and of the H's loss, with zero-point terms, HSE06 was 0.35 eV off on average (16% of their size). That missed our marks, but beat predicting no change between like cases. The others' mean misses were: HISS 0.36 eV (17%), r²SCAN 0.39 eV (18%). At the Si and Ge of a channel, its barriers counted from H₂ in the gas were on average 0.33 eV too low (21%), and its energies to free an H atom 0.48 eV too high (18%). Some of the measured barriers count from H₂ dissolved in the oxide, which could move that first error by 0.1 eV (6%) either way. Those are all in Si, SiGe, SiC or SiO₂, and no other material's, passivant's or step's energy was checked. On amorphous Al₂O₃ on ZnO(11-20): The disorder of so small a cell leaves a built-in field of about 0.7 V/nm in the film, in HSE06, which shifts its levels with depth."}], "members": [{"member": "H that leaves", "note": "The step is H in the O vacancy → the vacancy + H on a nearby anion, in a cell of charge +1. In r²SCAN another route's end, with the products placed otherwise, lies 0.30 eV under this one's, so the barrier from there is that much higher. The two paths differ in whether Zn30–H254, Zn33–Zn48 and Zn38–Zn48 change, so some of the functionals' spread may come from that.", "HSE06": 2.0, "HISS": 2.28, "r²SCAN": 1.88}, {"member": "H₂", "note": "The step is the O vacancy + H₂ → 2 H on its cations.", "HSE06": 0.51, "HISS": 0.54, "r²SCAN": 0.45, "r²SCAN+rVV10": 0.45, "RPBE": 0.58}, {"member": "a proton that strips its H", "note": "The step is H in the O vacancy + H on a nearby anion → the vacancy + H₂, in a cell of charge +2. In r²SCAN another route's start, with the reactants placed otherwise, lies 0.47 eV under this one's, so the barrier from there is that much higher.", "HSE06": 1.24, "HISS": 1.32, "r²SCAN": 1.07}], "agreement": {"margin": 0.05, "all methods": {"on_each_member's_sign": {"agree": 3, "disagree": 0}, "on_each_pair's_order": {"agree": 3, "disagree": 0}}, "HISS against HSE06": {"on_each_member's_sign": {"agree": 3, "disagree": 0}, "on_each_pair's_order": {"agree": 3, "disagree": 0}, "mean_difference": 0.13, "mean_absolute_difference_as_percent_of_the_mean_size": 10.4, "mean_absolute_difference_in_changes_between_members_as_percent_of_their_mean_size": 16.8}, "r²SCAN against HSE06": {"on_each_member's_sign": {"agree": 3, "disagree": 0}, "on_each_pair's_order": {"agree": 3, "disagree": 0}, "mean_difference": -0.117, "mean_absolute_difference_as_percent_of_the_mean_size": 9.3, "mean_absolute_difference_in_changes_between_members_as_percent_of_their_mean_size": 7.4}}}, {"quantity": "the reverse barrier, in eV", "methods_and_checks": [{"for": ["H that leaves", "a proton that strips its H"], "about": "Plane-wave PAW DFT, with waves that fade out about a cutoff of 510 eV and end at 561, the one k-point (¼, ¼, ¼) and 0.01 eV of Gaussian smearing. A learned potential proposed each route, and r²SCAN and HSE06 each relaxed its ends and its elastic band, unless a member's note says otherwise. The other hybrids are single points on HSE06's path, and the other functionals on r²SCAN's. Each member has its own lowest route, so the partner atoms can differ, as well as what the series changes. A route has a start and an end. Each is this route's own local minimum, with the reactants or the products side by side, and their lowest form can lie well under it. Against 10 measured activation energies of H₂'s reaction with dangling bonds and of the H's loss, with zero-point terms, HSE06 was 0.35 eV off on average (16% of their size). That missed our marks, but beat predicting no change between like cases. The others' mean misses were: HISS 0.36 eV (17%), r²SCAN 0.39 eV (18%). At the Si and Ge of a channel, its barriers counted from H₂ in the gas were on average 0.33 eV too low (21%), and its energies to free an H atom 0.48 eV too high (18%). Some of the measured barriers count from H₂ dissolved in the oxide, which could move that first error by 0.1 eV (6%) either way. Those are all in Si, SiGe, SiC or SiO₂, and no other material's, passivant's or step's energy was checked. On amorphous Al₂O₃ on ZnO(11-20): The disorder of so small a cell leaves a built-in field of about 0.7 V/nm in the film, in HSE06, which shifts its levels with depth."}, {"for": ["H₂"], "about": "Plane-wave PAW DFT, with waves that fade out about a cutoff of 510 eV and end at 561, the one k-point (¼, ¼, ¼) and 0.01 eV of Gaussian smearing. A learned potential proposed each route, and r²SCAN and HSE06 each relaxed its ends and its elastic band, unless a member's note says otherwise. The other hybrids are single points on HSE06's path, and the other functionals on r²SCAN's. Each member has its own lowest route, so the partner atoms can differ, as well as what the series changes. A route has a start and an end. Each is this route's own local minimum, with the reactants or the products side by side, and their lowest form can lie well under it. A site alone was relaxed once from the clean stack's structure, with no search for lower forms. Against 10 measured activation energies of H₂'s reaction with dangling bonds and of the H's loss, with zero-point terms, HSE06 was 0.35 eV off on average (16% of their size). That missed our marks, but beat predicting no change between like cases. The others' mean misses were: HISS 0.36 eV (17%), r²SCAN 0.39 eV (18%). At the Si and Ge of a channel, its barriers counted from H₂ in the gas were on average 0.33 eV too low (21%), and its energies to free an H atom 0.48 eV too high (18%). Some of the measured barriers count from H₂ dissolved in the oxide, which could move that first error by 0.1 eV (6%) either way. Those are all in Si, SiGe, SiC or SiO₂, and no other material's, passivant's or step's energy was checked. On amorphous Al₂O₃ on ZnO(11-20): The disorder of so small a cell leaves a built-in field of about 0.7 V/nm in the film, in HSE06, which shifts its levels with depth."}], "members": [{"member": "H that leaves", "note": "The step is H in the O vacancy → the vacancy + H on a nearby anion, in a cell of charge +1. In r²SCAN another route's end, with the products placed otherwise, lies 0.30 eV under this one's, so the barrier from there is that much higher. The two paths differ in whether Zn30–H254, Zn33–Zn48 and Zn38–Zn48 change, so some of the functionals' spread may come from that.", "HSE06": 1.09, "HISS": 1.16, "r²SCAN": 1.0}, {"member": "H₂", "note": "The step is the O vacancy + H₂ → 2 H on its cations.", "HSE06": 1.62, "HISS": 1.86, "r²SCAN": 1.51, "r²SCAN+rVV10": 1.49, "RPBE": 1.31}, {"member": "a proton that strips its H", "note": "The step is H in the O vacancy + H on a nearby anion → the vacancy + H₂, in a cell of charge +2. In r²SCAN another route's start, with the reactants placed otherwise, lies 0.47 eV under this one's, so the barrier from there is that much higher.", "HSE06": 0.4, "HISS": 0.47, "r²SCAN": 0.41}], "agreement": {"margin": 0.05, "all methods": {"on_each_member's_sign": {"agree": 3, "disagree": 0}, "on_each_pair's_order": {"agree": 3, "disagree": 0}}, "HISS against HSE06": {"on_each_member's_sign": {"agree": 3, "disagree": 0}, "on_each_pair's_order": {"agree": 3, "disagree": 0}, "mean_difference": 0.127, "mean_absolute_difference_as_percent_of_the_mean_size": 12.2, "mean_absolute_difference_in_changes_between_members_as_percent_of_their_mean_size": 13.9}, "r²SCAN against HSE06": {"on_each_member's_sign": {"agree": 3, "disagree": 0}, "on_each_pair's_order": {"agree": 3, "disagree": 0}, "mean_difference": -0.0633, "mean_absolute_difference_as_percent_of_the_mean_size": 6.8, "mean_absolute_difference_in_changes_between_members_as_percent_of_their_mean_size": 9.8}}}, {"quantity": "the reaction energy, in eV", "methods_and_checks": [{"for": ["H that leaves", "a proton that strips its H"], "about": "Plane-wave PAW DFT, with waves that fade out about a cutoff of 510 eV and end at 561, the one k-point (¼, ¼, ¼) and 0.01 eV of Gaussian smearing. A learned potential proposed each route, and r²SCAN and HSE06 each relaxed its ends and its elastic band, unless a member's note says otherwise. The other hybrids are single points on HSE06's path, and the other functionals on r²SCAN's. Each member has its own lowest route, so the partner atoms can differ, as well as what the series changes. A route has a start and an end. Each is this route's own local minimum, with the reactants or the products side by side, and their lowest form can lie well under it. Against 10 measured activation energies of H₂'s reaction with dangling bonds and of the H's loss, with zero-point terms, HSE06 was 0.35 eV off on average (16% of their size). That missed our marks, but beat predicting no change between like cases. The others' mean misses were: HISS 0.36 eV (17%), r²SCAN 0.39 eV (18%). At the Si and Ge of a channel, its barriers counted from H₂ in the gas were on average 0.33 eV too low (21%), and its energies to free an H atom 0.48 eV too high (18%). Some of the measured barriers count from H₂ dissolved in the oxide, which could move that first error by 0.1 eV (6%) either way. Those are all in Si, SiGe, SiC or SiO₂, and no other material's, passivant's or step's energy was checked. On amorphous Al₂O₃ on ZnO(11-20): The disorder of so small a cell leaves a built-in field of about 0.7 V/nm in the film, in HSE06, which shifts its levels with depth."}, {"for": ["H₂"], "about": "Plane-wave PAW DFT, with waves that fade out about a cutoff of 510 eV and end at 561, the one k-point (¼, ¼, ¼) and 0.01 eV of Gaussian smearing. A learned potential proposed each route, and r²SCAN and HSE06 each relaxed its ends and its elastic band, unless a member's note says otherwise. The other hybrids are single points on HSE06's path, and the other functionals on r²SCAN's. Each member has its own lowest route, so the partner atoms can differ, as well as what the series changes. A route has a start and an end. Each is this route's own local minimum, with the reactants or the products side by side, and their lowest form can lie well under it. A site alone was relaxed once from the clean stack's structure, with no search for lower forms. Against 10 measured activation energies of H₂'s reaction with dangling bonds and of the H's loss, with zero-point terms, HSE06 was 0.35 eV off on average (16% of their size). That missed our marks, but beat predicting no change between like cases. The others' mean misses were: HISS 0.36 eV (17%), r²SCAN 0.39 eV (18%). At the Si and Ge of a channel, its barriers counted from H₂ in the gas were on average 0.33 eV too low (21%), and its energies to free an H atom 0.48 eV too high (18%). Some of the measured barriers count from H₂ dissolved in the oxide, which could move that first error by 0.1 eV (6%) either way. Those are all in Si, SiGe, SiC or SiO₂, and no other material's, passivant's or step's energy was checked. On amorphous Al₂O₃ on ZnO(11-20): The disorder of so small a cell leaves a built-in field of about 0.7 V/nm in the film, in HSE06, which shifts its levels with depth."}], "members": [{"member": "H that leaves", "note": "The step is H in the O vacancy → the vacancy + H on a nearby anion, in a cell of charge +1. In r²SCAN another route's end, with the products placed otherwise, lies 0.30 eV under this one's, so the barrier from there is that much higher. The two paths differ in whether Zn30–H254, Zn33–Zn48 and Zn38–Zn48 change, so some of the functionals' spread may come from that.", "HSE06": 0.91, "HISS": 1.13, "r²SCAN": 0.89}, {"member": "H₂", "note": "The step is the O vacancy + H₂ → 2 H on its cations.", "HSE06": -1.11, "HISS": -1.32, "r²SCAN": -1.07, "r²SCAN+rVV10": -1.04, "RPBE": -0.73}, {"member": "a proton that strips its H", "note": "The step is H in the O vacancy + H on a nearby anion → the vacancy + H₂, in a cell of charge +2. In r²SCAN another route's start, with the reactants placed otherwise, lies 0.47 eV under this one's, so the barrier from there is that much higher."}]}]}